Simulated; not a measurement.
{"series": "the step X• + HF → X–F + H (X is the site's own atom), at the dangling bonds in a stack of SiO₂ on Si(001) (model 2)", "what_changes": "the site", "about": "These values are gathered from the members' own records, and the series may have further members that aren't given here. A pair of members is compared in the methods that have both. The methods disagree on it if two put it in opposite orders, each by more than any stated margin, and it's otherwise too close to tell if one is within that margin. Signs are counted likewise. A percentage is null where the mean size is within the margin. Agreement between methods doesn't show that they're right.", "quantities": [{"quantity": "the barrier from the start, in eV", "methods_and_checks": ["Plane-wave PAW DFT, with waves that fade out about a cutoff of 510 eV and end at 561, the one k-point (¼, ¼, ¼) and 0.01 eV of Gaussian smearing. A learned potential proposed each route, and r²SCAN and HSE06 each relaxed its ends and its elastic band, unless a member's note says otherwise. The other hybrids are single points on HSE06's path, and the other functionals on r²SCAN's. Each member has its own lowest route, so the partner atoms can differ, as well as what the series changes. A route has a start and an end. Each is this route's own local minimum, with the reactants or the products side by side, and their lowest form can lie well under it. A site alone was relaxed once from the clean stack's structure, with no search for lower forms. Against 10 measured activation energies of H₂'s reaction with dangling bonds and of the H's loss, with zero-point terms, HSE06 was 0.35 eV off on average (16% of their size). That missed our marks, but beat predicting no change between like cases. The others' mean misses were: HISS 0.36 eV (17%), r²SCAN 0.39 eV (18%). At the Si and Ge of a channel, its barriers counted from H₂ in the gas were on average 0.33 eV too low (21%), and its energies to free an H atom 0.48 eV too high (18%). Some of the measured barriers count from H₂ dissolved in the oxide, which could move that first error by 0.1 eV (6%) either way. Those are all in Si, SiGe, SiC or SiO₂, and no other material's, passivant's or step's energy was checked."], "members": [{"member": "a dangling bond on Si, backed by three O, at H141, 2.6 Å into the amorphous SiO₂ from interface 1, Si(001) under SiO₂", "note": "In HSE06 and r²SCAN the H that is given off ends bonded to O250, and not as a free atom. In HSE06 an atom over 5 Å away moves by over 0.4 Å between the ends, so the energies may include a change in the stack itself. In r²SCAN another route's start, with the reactants placed otherwise, lies 0.50 eV under this one's, so the barrier from there is that much higher. In r²SCAN another route's end, with the products placed otherwise, lies 0.17 eV under this one's, so the barrier from there is that much higher.", "HSE06": 0.33, "HISS": 0.43, "LC-ωPBE": 0.64, "r²SCAN": 0.25, "r²SCAN+rVV10": 0.23, "RPBE": 0.15}, {"member": "a dangling bond on Si, backed by three Si (a model of the Pb1 centre), at H139, 1.1 Å into the Si from interface 2, Si(001) under SiO₂", "note": "In HSE06 and r²SCAN the H that is given off ends bonded to Si169, and not as a free atom. In HSE06 and r²SCAN the program warned that an end may lie above its minimum, which would make the barrier from it too low. In r²SCAN another route's end, with the products placed otherwise, lies 0.38 eV under this one's, so the barrier from there is that much higher.", "HSE06": 1.32, "HISS": 1.48, "LC-ωPBE": 1.53, "r²SCAN": 1.28, "r²SCAN+rVV10": 1.29, "RPBE": 1.13}, {"member": "a dangling bond on Si, backed by two O and one Si, at H134, 0.9 Å into the amorphous SiO₂ from interface 1, Si(001) under SiO₂", "note": "In HSE06 and r²SCAN the H that is given off ends bonded to Si126, and not as a free atom. In HSE06 and r²SCAN the program warned that an end may lie above its minimum, which would make the barrier from it too low. In HSE06 the path passes a well of at least 0.87 eV, so it is more than one step, and only one of its tops was climbed. In HSE06 the path dips at least 0.07 eV under its start on that side of the top, so the barrier from that dip is higher. In HSE06 the path dips at least 0.87 eV under its end on that side of the top, so the barrier from that dip is higher. In r²SCAN the path passes a well of at least 0.77 eV, so it is more than one step, and only one of its tops was climbed. In r²SCAN the path dips at least 0.77 eV under its end on that side of the top, so the barrier from that dip is higher.", "HSE06": 1.0, "LC-ωPBE": 1.0}]}, {"quantity": "the top's height over the separated reactants, with the site neutral, any molecule in the gas and any carrier at the band edge of Si, in eV", "methods_and_checks": ["Plane-wave PAW DFT, with waves that fade out about a cutoff of 510 eV and end at 561, the one k-point (¼, ¼, ¼) and 0.01 eV of Gaussian smearing. A learned potential proposed each route, and r²SCAN and HSE06 each relaxed its ends and its elastic band, unless a member's note says otherwise. The other hybrids are single points on HSE06's path, and the other functionals on r²SCAN's. Each member has its own lowest route, so the partner atoms can differ, as well as what the series changes. A route has a start and an end. Each is this route's own local minimum, with the reactants or the products side by side, and their lowest form can lie well under it. A site alone was relaxed once from the clean stack's structure, with no search for lower forms. Against 10 measured activation energies of H₂'s reaction with dangling bonds and of the H's loss, with zero-point terms, HSE06 was 0.35 eV off on average (16% of their size). That missed our marks, but beat predicting no change between like cases. The others' mean misses were: HISS 0.36 eV (17%), r²SCAN 0.39 eV (18%). At the Si and Ge of a channel, its barriers counted from H₂ in the gas were on average 0.33 eV too low (21%), and its energies to free an H atom 0.48 eV too high (18%). Some of the measured barriers count from H₂ dissolved in the oxide, which could move that first error by 0.1 eV (6%) either way. Those are all in Si, SiGe, SiC or SiO₂, and no other material's, passivant's or step's energy was checked."], "members": [{"member": "a dangling bond on Si, backed by three O, at H141, 2.6 Å into the amorphous SiO₂ from interface 1, Si(001) under SiO₂", "note": "In HSE06 and r²SCAN the H that is given off ends bonded to O250, and not as a free atom. In HSE06 an atom over 5 Å away moves by over 0.4 Å between the ends, so the energies may include a change in the stack itself. In r²SCAN another route's start, with the reactants placed otherwise, lies 0.50 eV under this one's, so the barrier from there is that much higher. In r²SCAN another route's end, with the products placed otherwise, lies 0.17 eV under this one's, so the barrier from there is that much higher.", "HSE06": 0.73, "HISS": 0.88, "LC-ωPBE": 1.1, "r²SCAN": 0.49, "r²SCAN+rVV10": 0.34, "RPBE": 0.83}, {"member": "a dangling bond on Si, backed by three Si (a model of the Pb1 centre), at H139, 1.1 Å into the Si from interface 2, Si(001) under SiO₂", "note": "In HSE06 and r²SCAN the H that is given off ends bonded to Si169, and not as a free atom. In HSE06 and r²SCAN the program warned that an end may lie above its minimum, which would make the barrier from it too low. In r²SCAN another route's end, with the products placed otherwise, lies 0.38 eV under this one's, so the barrier from there is that much higher.", "HSE06": 1.37, "HISS": 1.5, "LC-ωPBE": 1.58, "r²SCAN": 1.13, "r²SCAN+rVV10": 0.97, "RPBE": 1.5}, {"member": "a dangling bond on Si, backed by two O and one Si, at H134, 0.9 Å into the amorphous SiO₂ from interface 1, Si(001) under SiO₂", "note": "In HSE06 and r²SCAN the H that is given off ends bonded to Si126, and not as a free atom. In HSE06 and r²SCAN the program warned that an end may lie above its minimum, which would make the barrier from it too low. In HSE06 the path passes a well of at least 0.87 eV, so it is more than one step, and only one of its tops was climbed. In HSE06 the path dips at least 0.07 eV under its start on that side of the top, so the barrier from that dip is higher. In HSE06 the path dips at least 0.87 eV under its end on that side of the top, so the barrier from that dip is higher. In r²SCAN the path passes a well of at least 0.77 eV, so it is more than one step, and only one of its tops was climbed. In r²SCAN the path dips at least 0.77 eV under its end on that side of the top, so the barrier from that dip is higher."}]}, {"quantity": "the reaction energy between the separated reactants and products, in eV", "methods_and_checks": ["Plane-wave PAW DFT, with waves that fade out about a cutoff of 510 eV and end at 561, the one k-point (¼, ¼, ¼) and 0.01 eV of Gaussian smearing. A learned potential proposed each route, and r²SCAN and HSE06 each relaxed its ends and its elastic band, unless a member's note says otherwise. The other hybrids are single points on HSE06's path, and the other functionals on r²SCAN's. Each member has its own lowest route, so the partner atoms can differ, as well as what the series changes. A route has a start and an end. Each is this route's own local minimum, with the reactants or the products side by side, and their lowest form can lie well under it. A site alone was relaxed once from the clean stack's structure, with no search for lower forms. Against 10 measured activation energies of H₂'s reaction with dangling bonds and of the H's loss, with zero-point terms, HSE06 was 0.35 eV off on average (16% of their size). That missed our marks, but beat predicting no change between like cases. The others' mean misses were: HISS 0.36 eV (17%), r²SCAN 0.39 eV (18%). At the Si and Ge of a channel, its barriers counted from H₂ in the gas were on average 0.33 eV too low (21%), and its energies to free an H atom 0.48 eV too high (18%). Some of the measured barriers count from H₂ dissolved in the oxide, which could move that first error by 0.1 eV (6%) either way. Those are all in Si, SiGe, SiC or SiO₂, and no other material's, passivant's or step's energy was checked."], "members": [{"member": "a dangling bond on Si, backed by three O, at H141, 2.6 Å into the amorphous SiO₂ from interface 1, Si(001) under SiO₂", "note": "In HSE06 and r²SCAN the H that is given off ends bonded to O250, and not as a free atom. In HSE06 an atom over 5 Å away moves by over 0.4 Å between the ends, so the energies may include a change in the stack itself. In r²SCAN another route's start, with the reactants placed otherwise, lies 0.50 eV under this one's, so the barrier from there is that much higher. In r²SCAN another route's end, with the products placed otherwise, lies 0.17 eV under this one's, so the barrier from there is that much higher.", "HSE06": -1.02, "HISS": -1.18, "r²SCAN+rVV10": -1.18, "RPBE": -0.62}, {"member": "a dangling bond on Si, backed by three Si (a model of the Pb1 centre), at H139, 1.1 Å into the Si from interface 2, Si(001) under SiO₂", "note": "In HSE06 and r²SCAN the H that is given off ends bonded to Si169, and not as a free atom. In HSE06 and r²SCAN the program warned that an end may lie above its minimum, which would make the barrier from it too low. In r²SCAN another route's end, with the products placed otherwise, lies 0.38 eV under this one's, so the barrier from there is that much higher.", "HSE06": 0.56, "HISS": 0.44, "LC-ωPBE": 0.41, "r²SCAN": 0.44, "r²SCAN+rVV10": 0.35, "RPBE": 0.82}, {"member": "a dangling bond on Si, backed by two O and one Si, at H134, 0.9 Å into the amorphous SiO₂ from interface 1, Si(001) under SiO₂", "note": "In HSE06 and r²SCAN the H that is given off ends bonded to Si126, and not as a free atom. In HSE06 and r²SCAN the program warned that an end may lie above its minimum, which would make the barrier from it too low. In HSE06 the path passes a well of at least 0.87 eV, so it is more than one step, and only one of its tops was climbed. In HSE06 the path dips at least 0.07 eV under its start on that side of the top, so the barrier from that dip is higher. In HSE06 the path dips at least 0.87 eV under its end on that side of the top, so the barrier from that dip is higher. In r²SCAN the path passes a well of at least 0.77 eV, so it is more than one step, and only one of its tops was climbed. In r²SCAN the path dips at least 0.77 eV under its end on that side of the top, so the barrier from that dip is higher.", "HSE06": -0.46, "HISS": -0.6, "LC-ωPBE": -0.63, "r²SCAN": -0.55, "r²SCAN+rVV10": -0.63, "RPBE": -0.13}]}]}